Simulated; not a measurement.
{"film": "amorphous In–Zn oxide (In:Zn = 1:3)", "defect": "an oxygen vacancy", "method": "Plane-wave PAW DFT in VASP 6.6.1, with the potentials In_d, Ga_d_GW, Zn, O and H, at 450 eV, in a periodic amorphous cell of about 72 metal atoms, made self-consistent at the one k-point (¼, ¼, ¼). Each run begins with a rough one in PBEsol, which in a charged cell gives a BRMIX warning, as it starts from neutral atoms. Every run is a single point at a structure that r²SCAN relaxed in our DFT code, in a cell that a learned potential had quenched. A defect's structure is a minimum from a search about one site. It needn't be the lowest there, nor its charge the stable one. The cell has one defect for about 100 O, and a uniform background cancels any charge. Its O are matched to the perfect film's by the least movement, which also names any vacant site, and a distance from the defect is from the nearest of that site and its H. The O K edge is the absorption of X-rays by one O's 1s electron, in the dipole approximation, as the mean of three polarisations. The cell is made self-consistent, without spin, with a whole 1s electron or half of one taken from that O and from the cell, in the meta-GGA r²SCAN or LAK. With that density held, the empty levels are found at four special k-points. A line's energy is its level, plus the cost in total energy of the whole hole in the same functional, plus one constant for each method, which puts crystalline ZnO's highest peak at 537.6 eV, the median of seven published spectra, which span 1.1 eV. Lines are Gaussians, 1 eV wide at half height, and there are no vibrations or excitations of a second electron. Everything is for 528 to 548 eV. The edge is where the cross-section first reaches 0.25 Mb, the mean energy is weighted by it, and a peak is a maximum that stands out by 3% of the highest. An initial-state shift is the depth of r²SCAN's 1s level with no hole, less the mean in the perfect cell. For that, the levels of the half of the atoms that lie furthest from the defect are aligned with the perfect cell's. The O is the hydroxyl's, or at a vacancy the one within 4 Å whose level the vacancy changes most, up or down. It's compared with the O at the same site of the perfect film. A film's spectrum would be the mean over all its O. In, Ga and Zn count as bonded to O within 2.65, 2.35 and 2.5 Å, and to H within 2.45, 2.2 and 2.25, and H to O within 1.3.", "film's_making": "The film is modelled by 7 cubic, periodic and stoichiometric cells of 153 atoms, with no surface and no hydrogen of their own. A learned potential cooled each from a melt, at 30 K/ps from 1,900 to 700 K, at no pressure. Most compositions were cooled more slowly, but those like this one then tend to crystallise. 3 more of this film's cells were dropped for beginning to crystallise. r²SCAN relaxed the cells to zero pressure, though a cube keeps a shear stress of about 1 GPa, and aged them: it put a vacancy (neutral, and +2) or a proton at each O, or a hydride beside each metal atom, relaxed, undid that and relaxed again, and kept any form that was over 0.04 eV lower with no O–O or metal–metal bond. A wider search can still find lower ones. A sputtered or ALD film isn't made so, and its structure may differ.", "known_errors": "At three sites in r²SCAN with a whole hole, a 3×3×3 mesh in place of the four k-points changed the cross-section by 1% on average, and moved the edge and peaks by at most 0.1 eV, though a faint peak can come or go. No larger cell was tried, and no second code has repeated a spectrum.", "lab_check": "Six measured peaks of crystalline β-Ga₂O₃, In₂O₃ and Mg(OH)₂ were compared with our nearest ones. On the scale that we had fixed beforehand, from the highest peaks of ZnO and MgO, r²SCAN's with a whole hole were 1.0 eV off on average, or 30% of the peaks' spacing, which misses our bar of 15%. That matched different peaks of MgO, so after seeing the spectra we set the scale here on ZnO alone. On it the miss is 0.5 eV (15%) with a whole hole in either functional, which is no fresh test. Half a hole does as well on the oxides, but gives no separate first peak in the hydroxide. The heights weren't checked, and we found no measured spectrum of a film like these or of a defect.", "series": "O K edges: oxygen vacancies in amorphous In–Zn oxide (In:Zn = 1:3)", "cell": {"name": "cell 1, site 91", "atoms_with_no_defect": "In18 Zn54 O81", "side_Å": 12.35, "film's_density_g/cm³": 6.03}, "charge": "0", "metals_about_the_vacant_site_in_the_perfect_film": "InZn3", "atoms_within_4_Å_of_the_defect_or_described_below,_by_their_numbers_in_this_cell,_xyz_in_Å": "the vacant site: 0.00 0.00 0.00; Zn 59: 0.06 0.13 -1.68; In 14: 1.61 -0.86 0.53; Zn 51: 0.26 1.89 0.23; O 75: -0.93 1.18 1.51; Zn 47: -2.18 -0.01 0.51; O 100: -0.93 2.02 -1.43; O 104: -1.97 -1.91 0.63; O 108: 0.32 -1.55 2.34; O 85: -1.04 -1.33 -2.49; Zn 25: -1.09 -2.64 -0.98; Zn 40: 0.06 0.22 3.03; O 146: 1.33 0.52 -3.03; O 131: 3.36 0.35 -0.39; O 102: 1.76 2.92 -0.06; O 101: -3.39 -0.01 -1.16; O 148: 2.57 -2.52 -0.57; Zn 54: -1.75 -1.80 2.83; Zn 37: -2.92 1.94 -1.51; O 141: 3.16 -0.88 2.09", "about_this_form": ["In r²SCAN this form's highest filled level lies over the conduction edge or within 0.3 eV of it, so in a larger cell the band may take its electrons."], "O": "atom 131", "is": "the most changed O within 4 Å", "neighbours_(and_how_many_O_each_metal_has)": "Zn at 1.88 Å (4 O), Zn at 2.02 Å (5 O), Zn at 2.06 Å (4 O), In at 2.32 Å (4 O)", "from_the_defect_Å": 3.4, "in_the_perfect_film": "Zn at 1.88 Å (4 O), Zn at 2.07 Å (5 O), Zn at 2.14 Å (4 O), In at 2.22 Å (5 O)", "moved_from_there_Å": 0.19, "initial-state_shift_in_r²SCAN_eV": -0.64, "of_which_the_change_from_the_perfect_film_eV": -0.3, "absorption_in_the_perfect_film": {"cross-section_in_Mb_at_every_0.5_eV_from_528_eV": {"r²SCAN, whole hole": "0.00 0.00 0.00 0.00 0.02 0.08 0.17 0.30 0.45 0.65 0.81 0.91 0.82 0.75 0.74 0.72 0.74 0.73 0.65 0.59 0.59 0.60 0.57 0.55 0.55 0.60 0.66 0.63 0.59 0.59 0.53 0.45 0.40 0.36 0.31 0.27 0.27 0.27 0.28 0.31 0.31", "r²SCAN, half a hole": "0.00 0.00 0.01 0.02 0.07 0.14 0.25 0.34 0.45 0.62 0.84 0.90 0.88 0.90 0.86 0.83 0.83 0.83 0.75 0.70 0.75 0.73 0.65 0.62 0.69 0.78 0.77 0.75 0.78 0.75 0.66 0.58 0.51 0.43 0.35 0.33 0.31 0.32 0.35 0.35 0.34", "LAK, whole hole": "0.00 0.00 0.00 0.01 0.03 0.09 0.19 0.33 0.50 0.69 0.82 0.88 0.78 0.74 0.70 0.67 0.71 0.69 0.61 0.56 0.57 0.57 0.55 0.53 0.54 0.60 0.65 0.62 0.58 0.56 0.50 0.43 0.39 0.35 0.30 0.27 0.27 0.27 0.27 0.30 0.31"}, "peaks_in_eV_(and_Mb)": {"r²SCAN, whole hole": "533.5 (0.91), 541.0 (0.66)", "r²SCAN, half a hole": "533.3 (0.90), 538.1 (0.76), 540.6 (0.79), 542.1 (0.78)", "LAK, whole hole": "533.4 (0.89), 536.1 (0.71), 541.0 (0.65)"}, "edge_eV": {"r²SCAN, whole hole": 531.3, "r²SCAN, half a hole": 531.01, "LAK, whole hole": 531.21}, "mean_energy_eV": {"r²SCAN, whole hole": 538.39, "r²SCAN, half a hole": 538.54, "LAK, whole hole": 538.32}}, "absorption_with_the_defect": {"cross-section_in_Mb_at_every_0.5_eV_from_528_eV": {"r²SCAN, whole hole": "0.00 0.00 0.00 0.02 0.06 0.11 0.19 0.29 0.38 0.51 0.71 0.78 0.71 0.75 0.80 0.80 0.80 0.80 0.73 0.62 0.60 0.63 0.59 0.52 0.54 0.61 0.60 0.55 0.54 0.54 0.51 0.47 0.43 0.39 0.34 0.31 0.29 0.28 0.31 0.34 0.34", "r²SCAN, half a hole": "0.00 0.01 0.04 0.08 0.12 0.18 0.26 0.33 0.38 0.54 0.68 0.73 0.81 0.90 0.88 0.83 0.90 0.95 0.84 0.76 0.77 0.74 0.66 0.64 0.74 0.75 0.70 0.68 0.68 0.66 0.64 0.60 0.53 0.45 0.40 0.35 0.32 0.36 0.38 0.39 0.39", "LAK, whole hole": "0.00 0.00 0.01 0.03 0.07 0.12 0.21 0.31 0.40 0.54 0.73 0.73 0.68 0.73 0.76 0.76 0.77 0.76 0.68 0.59 0.59 0.62 0.57 0.51 0.53 0.60 0.58 0.53 0.52 0.52 0.49 0.46 0.42 0.37 0.33 0.30 0.27 0.27 0.31 0.33 0.34"}, "peaks_in_eV_(and_Mb)": {"r²SCAN, whole hole": "533.3 (0.79), 536.2 (0.81), 538.5 (0.63), 540.7 (0.62)", "r²SCAN, half a hole": "534.6 (0.91), 536.4 (0.95), 540.3 (0.76)", "LAK, whole hole": "533.2 (0.75), 536.1 (0.77), 538.5 (0.62), 540.6 (0.61)"}, "edge_eV": {"r²SCAN, whole hole": 531.32, "r²SCAN, half a hole": 530.97, "LAK, whole hole": 531.22}, "mean_energy_eV": {"r²SCAN, whole hole": 538.51, "r²SCAN, half a hole": 538.62, "LAK, whole hole": 538.47}}, "change_from_the_perfect_film_eV": {"edge": {"r²SCAN, whole hole": 0.01, "r²SCAN, half a hole": -0.05, "LAK, whole hole": 0.01}, "mean energy": {"r²SCAN, whole hole": 0.13, "r²SCAN, half a hole": 0.08, "LAK, whole hole": 0.14}}, "run_times": ["r²SCAN ground state, with core levels and field gradients, in VASP, 2 runs (152 to 153 atoms): 441 to 464 s each on 16 vCPUs (AMD EPYC).", "r²SCAN single point with a core hole, and its absorption at that density, in VASP, 2 runs (152 to 153 atoms): 1,499 to 1,617 s each on 16 vCPUs (AMD EPYC).", "r²SCAN single point with half a core hole, and its absorption at that density, in VASP, 2 runs (152 to 153 atoms): 884 to 1,548 s each on 16 vCPUs (AMD EPYC).", "LAK single point with a core hole, and its absorption at that density, in VASP, 2 runs (152 to 153 atoms): 1,172 to 2,218 s each on 16 vCPUs (AMD EPYC).", "LAK ground state, with core levels and field gradients, in VASP, 2 runs (152 to 153 atoms): 387 to 436 s each on 16 vCPUs (Intel Xeon)."]}